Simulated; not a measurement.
{"material": "amorphous Ga₀.₉Si₀.₁O₁.₅₅ on GaN", "family": "amorphous insulators on GaN and silicon carbide", "design": {"channel": "GaN", "host": "Ga", "guest": "Si", "share": 0.1, "nitrogen": 0}, "what": "one periodic stack of amorphous Ga₀.₉Si₀.₁O₁.₅₅ and GaN(0001), with two interfaces", "formula": "Ga166H18N120O88Si5", "method": "Quenched from the melt with the learned potential PET-MAD, and partly relaxed in r²SCAN with the channel's inner planes held. The barriers use this stack's line-up, HSE06 edges for the channel, and dielectric-dependent PBE0 edges for the vibrating glass. The channel is two mirrored halves, whose backs are capped with hydrogen and face each other across a gap.", "check_against_measurements": {"summary": "Barriers for holes were compared with 18 photoemission values from three groups, mostly of simple oxides on GaN. A change of insulator within one group's values was 0.63 eV off, against 1.03 eV for predicting no change, but among the metal oxides alone it was hardly better than predicting no change. Barriers for electrons failed the same check (1.6 eV off, no better than no change), and oxynitrides, the interface's own dipole and the other properties are unchecked.", "properties": {"barrier for holes": {"bar": "missed, with an error in a change of 0.63 eV, where 0.5 was allowed and predicting no change gives 1.03", "least_change_taken_as_resolved": "0.65 eV"}}, "failed": {"barrier for electrons": "an error in a change of 1.63 eV, against a bar of 0.50 and 1.60 for predicting no change"}}, "known_limit": "Against 12 measured cases on GaN and SiC, ten of this method's conduction edges were within about 0.8 eV, as often high as low. MgO's was about 3 eV too low, and that of an oxide of Al and Ti 1.5 eV too high. So a change in the barrier for electrons between insulators was no better than predicting none.", "caveats": ["By our own rule, a cell is partly crystallised if its cations' strongest Bragg peak is over half a perfect crystal's. Glassy ones have 0.15 to 0.4 of it, and some lie between.", "The hybrid's gaps of these glasses can miss those of real films by about 2 eV either way. Silica's is 9.9 eV against a measured 8.9 (Afanas'ev and Stesmans, 2000), and MgO's barriers on GaN are 2.3 eV for holes and 0.1 for electrons, against a measured 1.2 and 2.8 (Supardan and colleagues, 2019)."], "against_photoemission": "This very pair wasn't compared. In the check's Ga₂O₃ on GaN, the insulator's conduction edge over the channel's valence edge is 0.38 eV below one group's measured value, and the barrier for holes is within 0.1 eV of one group's measured value. This design may miss by another amount.", "quench_ps": 13.8, "partly_crystallised": false, "strongest_bragg_peak_of_the_cations": 0.248, "barriers_ev": {"electrons": 0.949, "holes": 1.061}, "r2scan_gap_at_one_k_point_ev": 1.52, "largest_force_left_ev_angstrom": 0.044, "structure_from_learned_potential": {"lattice_angstrom": [[9.567, 5.524, 0.0], [-9.567, 5.524, 0.0], [0.0, 0.0, 47.36]], "sites_fractional": [["Ga", 0.9998, 0.4954, 0.5924], ["Ga", 0.164, 0.8252, 0.5904], ["Ga", 0.9969, 0.9959, 0.5922], ["Ga", 0.163, 0.3299, 0.5924], ["Ga", 0.3322, 0.6619, 0.5922], ["Ga", 0.3301, 0.1624, 0.5936], ["Ga", 0.4972, 0.4897, 0.5926], ["Ga", 0.6619, 0.8284, 0.5932], ["Ga", 0.5006, 0.9933, 0.5933], ["Ga", 0.6687, 0.3296, 0.5893], ["Ga", 0.8346, 0.6673, 0.5939], ["Ga", 0.8307, 0.1646, 0.5932], ["N", 0.1662, 0.6611, 0.578], ["N", 0.3338, 0.9971, 0.5802], ["N", 0.1647, 0.1636, 0.5792], ["N", 0.3322, 0.4947, 0.5795], ["N", 0.4981, 0.8279, 0.5786], ["N", 0.497, 0.3244, 0.5781], ["N", 0.6624, 0.6605, 0.5798], ["N", 0.8302, 0.9966, 0.5799], ["N", 0.6648, 0.1595, 0.5781], ["N", 0.8363, 0.5018, 0.5789], ["N", 0.0002, 0.832, 0.578], ["N", 0.9973, 0.3279, 0.5786], ["Ga", 0.1667, 0.6657, 0.5373], ["Ga", 0.3342, 0.0005, 0.5382], ["Ga", 0.1666, 0.1662, 0.5379], ["Ga", 0.3334, 0.4994, 0.538], ["Ga", 0.5, 0.8328, 0.5377], ["Ga", 0.499, 0.332, 0.5373], ["Ga", 0.6662, 0.6658, 0.5383], ["Ga", 0.8328, 0.9997, 0.5382], ["Ga", 0.6665, 0.1651, 0.5374], ["Ga", 0.8346, 0.5015, 0.5378], ["Ga", 0.9996, 0.833, 0.5374], ["Ga", 0.9995, 0.3325, 0.5377], ["N", 0.0, 0.5, 0.5241], ["N", 0.1667, 0.8333, 0.5241], ["N", 0.0, 0.0, 0.5241], ["N", 0.1667, 0.3333, 0.5241], ["N", 0.3333, 0.6667, 0.5241], ["N", 0.3333, 0.1667, 0.5241], ["N", 0.5, 0.5, 0.5241], ["N", 0.6667, 0.8333, 0.5241], ["N", 0.5, 0.0, 0.5241], ["N", 0.6667, 0.3333, 0.5241], ["N", 0.8333, 0.6667, 0.5241], ["N", 0.8333, 0.1667, 0.5241], ["Ga", 0.0, 0.5, 0.4828], ["Ga", 0.1667, 0.8333, 0.4828], ["Ga", 0.0, 0.0, 0.4828], ["Ga", 0.1667, 0.3333, 0.4828], ["Ga", 0.3333, 0.6667, 0.4828], ["Ga", 0.3333, 0.1667, 0.4828], ["Ga", 0.5, 0.5, 0.4828], ["Ga", 0.6667, 0.8333, 0.4828], ["Ga", 0.5, 0.0, 0.4828], ["Ga", 0.6667, 0.3333, 0.4828], ["Ga", 0.8333, 0.6667, 0.4828], ["Ga", 0.8333, 0.1667, 0.4828], ["N", 0.1667, 0.6667, 0.4692], ["N", 0.3333, 1.0, 0.4692], ["N", 0.1667, 0.1667, 0.4692], ["N", 0.3333, 0.5, 0.4692], ["N", 0.5, 0.8333, 0.4692], ["N", 0.5, 0.3333, 0.4692], ["N", 0.6667, 0.6667, 0.4692], ["N", 0.8333, 1.0, 0.4692], ["N", 0.6667, 0.1667, 0.4692], ["N", 0.8333, 0.5, 0.4692], ["N", 0.0, 0.8333, 0.4692], ["N", 1.0, 0.3333, 0.4692], ["Ga", 0.1667, 0.6667, 0.4279], ["Ga", 0.3333, 1.0, 0.4279], ["Ga", 0.1667, 0.1667, 0.4279], ["Ga", 0.3333, 0.5, 0.4279], ["Ga", 0.5, 0.8333, 0.4279], ["Ga", 0.5, 0.3333, 0.4279], ["Ga", 0.6667, 0.6667, 0.4279], ["Ga", 0.8333, 1.0, 0.4279], ["Ga", 0.6667, 0.1667, 0.4279], ["Ga", 0.8333, 0.5, 0.4279], ["Ga", 0.0, 0.8333, 0.4279], ["Ga", 1.0, 0.3333, 0.4279], ["N", 0.0, 0.5, 0.4144], ["N", 0.1667, 0.8333, 0.4144], ["N", 0.0, 0.0, 0.4144], ["N", 0.1667, 0.3333, 0.4144], ["N", 0.3333, 0.6667, 0.4144], ["N", 0.3333, 0.1667, 0.4144], ["N", 0.5, 0.5, 0.4144], ["N", 0.6667, 0.8333, 0.4144], ["N", 0.5, 0.0, 0.4144], ["N", 0.6667, 0.3333, 0.4144], ["N", 0.8333, 0.6667, 0.4144], ["N", 0.8333, 0.1667, 0.4144], ["Ga", 0.0, 0.5, 0.3731], ["Ga", 0.1667, 0.8333, 0.3731], ["Ga", 0.0, 0.0, 0.3731], ["Ga", 0.1667, 0.3333, 0.3731], ["Ga", 0.3333, 0.6667, 0.3731], ["Ga", 0.3333, 0.1667, 0.3731], ["Ga", 0.5, 0.5, 0.3731], ["Ga", 0.6667, 0.8333, 0.3731], ["Ga", 0.5, 0.0, 0.3731], ["Ga", 0.6667, 0.3333, 0.3731], ["Ga", 0.8333, 0.6667, 0.3731], ["Ga", 0.8333, 0.1667, 0.3731], ["N", 0.1667, 0.6667, 0.3596], ["N", 0.3333, 1.0, 0.3596], ["N", 0.1667, 0.1667, 0.3596], ["N", 0.3333, 0.5, 0.3596], ["N", 0.5, 0.8333, 0.3596], ["N", 0.5, 0.3333, 0.3596], ["N", 0.6667, 0.6667, 0.3596], ["N", 0.8333, 1.0, 0.3596], ["N", 0.6667, 0.1667, 0.3596], ["N", 0.8333, 0.5, 0.3596], ["N", 0.0, 0.8333, 0.3596], ["N", 1.0, 0.3333, 0.3596], ["H", 0.3333, 1.0, 0.338], ["H", 0.1667, 0.1667, 0.338], ["H", 0.3333, 0.5, 0.338], ["H", 0.5, 0.8333, 0.338], ["H", 0.6667, 0.6667, 0.338], ["H", 0.6667, 0.1667, 0.338], ["H", 0.8333, 0.5, 0.338], ["H", 0.0, 0.8333, 0.338], ["H", 1.0, 0.3333, 0.338], ["Ga", 0.0092, 0.5063, 0.0007], ["Ga", 0.1723, 0.8398, 0.002], ["Ga", 0.0004, 0.0024, 0.0009], ["Ga", 0.1686, 0.3368, 0.9981], ["Ga", 0.3363, 0.6698, 0.0013], ["Ga", 0.336, 0.1758, 0.0009], ["Ga", 0.5065, 0.5096, 0.001], ["Ga", 0.6676, 0.8369, 0.0], ["Ga", 0.5035, 0.0049, 0.9993], ["Ga", 0.6716, 0.3364, 0.0007], ["Ga", 0.8347, 0.6718, 0.999], ["Ga", 0.8335, 0.1665, 0.002], ["N", 0.1729, 0.6745, 0.0147], ["N", 0.3395, 0.0094, 0.0132], ["N", 0.1666, 0.1707, 0.013], ["N", 0.3332, 0.497, 0.0136], ["N", 0.505, 0.8423, 0.014], ["N", 0.5066, 0.3397, 0.0138], ["N", 0.6715, 0.6739, 0.0144], ["N", 0.8356, 0.0021, 0.0144], ["N", 0.6683, 0.17, 0.0138], ["N", 0.8388, 0.505, 0.012], ["N", 0.0025, 0.8364, 0.0137], ["N", 0.0022, 0.334, 0.0132], ["Ga", 0.1679, 0.6678, 0.0554], ["Ga", 0.3349, 0.0015, 0.0548], ["Ga", 0.1665, 0.1676, 0.0547], ["Ga", 0.333, 0.4988, 0.0548], ["Ga", 0.5013, 0.835, 0.0549], ["Ga", 0.5011, 0.3343, 0.0549], ["Ga", 0.6676, 0.6679, 0.0551], ["Ga", 0.8333, 0.9996, 0.0552], ["Ga", 0.6663, 0.1666, 0.0551], ["Ga", 0.8342, 0.5011, 0.0543], ["Ga", 0.9999, 0.8335, 0.0549], ["Ga", 0.0009, 0.3332, 0.0547], ["N", 0.0, 0.5, 0.0684], ["N", 0.1667, 0.8333, 0.0684], ["N", 0.0, 0.0, 0.0684], ["N", 0.1667, 0.3333, 0.0684], ["N", 0.3333, 0.6667, 0.0684], ["N", 0.3333, 0.1667, 0.0684], ["N", 0.5, 0.5, 0.0684], ["N", 0.6667, 0.8333, 0.0684], ["N", 0.5, 0.0, 0.0684], ["N", 0.6667, 0.3333, 0.0684], ["N", 0.8333, 0.6667, 0.0684], ["N", 0.8333, 0.1667, 0.0684], ["Ga", 0.0, 0.5, 0.1097], ["Ga", 0.1667, 0.8333, 0.1097], ["Ga", 0.0, 0.0, 0.1097], ["Ga", 0.1667, 0.3333, 0.1097], ["Ga", 0.3333, 0.6667, 0.1097], ["Ga", 0.3333, 0.1667, 0.1097], ["Ga", 0.5, 0.5, 0.1097], ["Ga", 0.6667, 0.8333, 0.1097], ["Ga", 0.5, 0.0, 0.1097], ["Ga", 0.6667, 0.3333, 0.1097], ["Ga", 0.8333, 0.6667, 0.1097], ["Ga", 0.8333, 0.1667, 0.1097], ["N", 0.1667, 0.6667, 0.1232], ["N", 0.3333, 1.0, 0.1232], ["N", 0.1667, 0.1667, 0.1232], ["N", 0.3333, 0.5, 0.1232], ["N", 0.5, 0.8333, 0.1232], ["N", 0.5, 0.3333, 0.1232], ["N", 0.6667, 0.6667, 0.1232], ["N", 0.8333, 1.0, 0.1232], ["N", 0.6667, 0.1667, 0.1232], ["N", 0.8333, 0.5, 0.1232], ["N", 0.0, 0.8333, 0.1232], ["N", 1.0, 0.3333, 0.1232], ["Ga", 0.1667, 0.6667, 0.1645], ["Ga", 0.3333, 1.0, 0.1645], ["Ga", 0.1667, 0.1667, 0.1645], ["Ga", 0.3333, 0.5, 0.1645], ["Ga", 0.5, 0.8333, 0.1645], ["Ga", 0.5, 0.3333, 0.1645], ["Ga", 0.6667, 0.6667, 0.1645], ["Ga", 0.8333, 1.0, 0.1645], ["Ga", 0.6667, 0.1667, 0.1645], ["Ga", 0.8333, 0.5, 0.1645], ["Ga", 0.0, 0.8333, 0.1645], ["Ga", 1.0, 0.3333, 0.1645], ["N", 0.0, 0.5, 0.178], ["N", 0.1667, 0.8333, 0.178], ["N", 0.0, 0.0, 0.178], ["N", 0.1667, 0.3333, 0.178], ["N", 0.3333, 0.6667, 0.178], ["N", 0.3333, 0.1667, 0.178], ["N", 0.5, 0.5, 0.178], ["N", 0.6667, 0.8333, 0.178], ["N", 0.5, 0.0, 0.178], ["N", 0.6667, 0.3333, 0.178], ["N", 0.8333, 0.6667, 0.178], ["N", 0.8333, 0.1667, 0.178], ["Ga", 0.0, 0.5, 0.2194], ["Ga", 0.1667, 0.8333, 0.2194], ["Ga", 0.0, 0.0, 0.2194], ["Ga", 0.1667, 0.3333, 0.2194], ["Ga", 0.3333, 0.6667, 0.2194], ["Ga", 0.3333, 0.1667, 0.2194], ["Ga", 0.5, 0.5, 0.2194], ["Ga", 0.6667, 0.8333, 0.2194], ["Ga", 0.5, 0.0, 0.2194], ["Ga", 0.6667, 0.3333, 0.2194], ["Ga", 0.8333, 0.6667, 0.2194], ["Ga", 0.8333, 0.1667, 0.2194], ["N", 0.1667, 0.6667, 0.2329], ["N", 0.3333, 1.0, 0.2329], ["N", 0.1667, 0.1667, 0.2329], ["N", 0.3333, 0.5, 0.2329], ["N", 0.5, 0.8333, 0.2329], ["N", 0.5, 0.3333, 0.2329], ["N", 0.6667, 0.6667, 0.2329], ["N", 0.8333, 1.0, 0.2329], ["N", 0.6667, 0.1667, 0.2329], ["N", 0.8333, 0.5, 0.2329], ["N", 0.0, 0.8333, 0.2329], ["N", 1.0, 0.3333, 0.2329], ["H", 0.3333, 1.0, 0.2544], ["H", 0.1667, 0.1667, 0.2544], ["H", 0.3333, 0.5, 0.2544], ["H", 0.5, 0.8333, 0.2544], ["H", 0.6667, 0.6667, 0.2544], ["H", 0.6667, 0.1667, 0.2544], ["H", 0.8333, 0.5, 0.2544], ["H", 0.0, 0.8333, 0.2544], ["H", 1.0, 0.3333, 0.2544], ["O", 0.3882, 0.0773, 0.7146], ["Ga", 0.6275, 0.9384, 0.8289], ["O", 0.5189, 0.7189, 0.6835], ["O", 0.661, 0.3131, 0.9598], ["O", 0.2049, 0.8492, 0.8131], ["Ga", 0.3991, 0.5352, 0.84], ["Ga", 0.1618, 0.2463, 0.8045], ["O", 0.3346, 0.8209, 0.6719], ["Ga", 0.9799, 0.8638, 0.7047], ["O", 0.8588, 0.9036, 0.6847], ["O", 0.3149, 0.7922, 0.918], ["Ga", 0.962, 0.0183, 0.756], ["Si", 0.2695, 0.3528, 0.7472], ["Ga", 0.6574, 0.1545, 0.6487], ["O", 0.5564, 0.221, 0.6712], ["O", 0.0794, 0.5228, 0.9655], ["O", 0.7123, 0.0404, 0.7929], ["Ga", 0.5932, 0.1752, 0.7069], ["Ga", 0.3796, 0.6775, 0.9309], ["Ga", 0.2986, 0.3138, 0.6498], ["O", 0.2036, 0.5284, 0.9172], ["Ga", 0.1793, 0.6709, 0.6497], ["Ga", 0.5916, 0.3843, 0.651], ["O", 0.5307, 0.9857, 0.6318], ["O", 0.725, 0.4591, 0.8908], ["O", 0.2234, 0.1285, 0.8171], ["O", 0.696, 0.1884, 0.9034], ["O", 0.3442, 0.5092, 0.7333], ["O", 0.1596, 0.1962, 0.7361], ["O", 0.3911, 0.6532, 0.8142], ["O", 0.9255, 0.7238, 0.8528], ["Ga", 0.6709, 0.768, 0.7875], ["O", 0.0671, 0.9456, 0.7387], ["O", 0.9831, 0.2398, 0.6834], ["Si", 0.183, 0.0241, 0.8975], ["O", 0.1922, 0.9973, 0.8649], ["O", 0.8326, 0.8136, 0.7675], ["O", 0.7077, 0.8452, 0.9617], ["O", 0.359, 0.3705, 0.6849], ["Ga", 0.4884, 0.8067, 0.6537], ["Ga", 0.6804, 0.1681, 0.942], ["Ga", 0.7294, 0.5234, 0.7048], ["Ga", 0.8707, 0.6741, 0.7594], ["O", 0.0165, 0.6781, 0.7768], ["O", 0.4041, 0.6696, 0.9675], ["O", 0.9862, 0.4677, 0.7427], ["O", 0.8823, 0.3386, 0.7873], ["Ga", 0.6672, 0.0002, 0.7557], ["O", 0.9882, 0.1177, 0.7881], ["O", 0.8191, 0.0061, 0.9074], ["Ga", 0.8725, 0.1856, 0.8081], ["Ga", 0.1083, 0.8303, 0.8468], ["O", 0.5766, 0.5251, 0.9642], ["O", 0.2106, 0.7415, 0.8613], ["Ga", 0.7377, 0.0658, 0.8819], ["O", 0.6746, 0.0783, 0.6857], ["O", 0.9815, 0.5924, 0.9059], ["O", 0.533, 0.6845, 0.9173], ["O", 0.504, 0.0217, 0.9588], ["Ga", 0.5431, 0.4155, 0.8818], ["O", 0.9892, 0.9766, 0.6318], ["O", 0.1544, 0.3219, 0.6322], ["O", 0.0399, 0.4963, 0.6301], ["Ga", 0.0027, 0.332, 0.6506], ["O", 0.3249, 0.0661, 0.916], ["O", 0.6033, 0.5558, 0.7242], ["Ga", 0.3905, 0.6284, 0.7722], ["Ga", 0.8117, 0.8233, 0.6476], ["O", 0.3669, 0.3793, 0.8208], ["O", 0.9624, 0.4016, 0.8662], ["O", 0.1345, 0.9209, 0.6819], ["O", 0.1582, 0.3362, 0.9554], ["Ga", 0.2575, 0.2638, 0.9323], ["O", 0.556, 0.8098, 0.7627], ["O", 0.5424, 0.5714, 0.8652], ["Ga", 0.7912, 0.3443, 0.7529], ["O", 0.8, 0.1311, 0.9634], ["O", 0.8522, 0.6987, 0.9599], ["O", 0.5343, 0.5801, 0.7817], ["O", 0.5985, 0.8827, 0.8709], ["O", 0.66, 0.8301, 0.6328], ["O", 0.0581, 0.8709, 0.91], ["O", 0.1786, 0.8689, 0.9632], ["Ga", 0.0142, 0.8484, 0.9467], ["O", 0.9041, 0.6736, 0.718], ["O", 0.079, 0.5581, 0.68], ["Si", 0.0869, 0.4335, 0.8449], ["Ga", 0.1638, 0.6569, 0.8953], ["Ga", 0.1967, 0.8066, 0.7655], ["Ga", 0.2842, 0.7332, 0.825], ["Ga", 0.0601, 0.5971, 0.715], ["O", 0.6857, 0.8113, 0.8239], ["O", 0.7361, 0.4847, 0.7663], ["O", 0.3931, 0.3055, 0.7539], ["O", 0.6795, 0.3207, 0.6274], ["O", 0.6495, 0.1504, 0.7443], ["O", 0.2379, 0.4942, 0.8602], ["O", 0.4209, 0.2632, 0.8631], ["Ga", 0.287, 0.9064, 0.6974], ["Ga", 0.6337, 0.7472, 0.8832], ["O", 0.8277, 0.0331, 0.7339], ["O", 0.1045, 0.5471, 0.8201], ["O", 0.218, 0.3887, 0.7767], ["O", 0.1898, 0.7775, 0.726], ["O", 0.999, 0.0039, 0.9609], ["Ga", 0.0479, 0.5178, 0.7817], ["Ga", 0.4655, 0.5513, 0.6983], ["O", 0.2861, 0.1422, 0.6338], ["O", 0.7697, 0.113, 0.8441], ["O", 0.4679, 0.4228, 0.6298], ["O", 0.145, 0.1448, 0.9064], ["Ga", 0.2751, 0.1056, 0.7406], ["Ga", 0.3771, 0.0199, 0.8055], ["Ga", 0.1416, 0.9627, 0.644], ["O", 0.7266, 0.3646, 0.7163], ["O", 0.0495, 0.2885, 0.8281], ["Ga", 0.6749, 0.6865, 0.9412], ["O", 0.4527, 0.9169, 0.8211], ["O", 0.6705, 0.5408, 0.6715], ["O", 0.3499, 0.2344, 0.9633], ["Ga", 0.3351, 0.9415, 0.9382], ["O", 0.8389, 0.6906, 0.6316], ["O", 0.3355, 0.6741, 0.6311], ["Ga", 0.8547, 0.3894, 0.8964], ["Ga", 0.8467, 0.0108, 0.944], ["Ga", 0.8397, 0.0743, 0.6946], ["O", 0.9365, 0.3357, 0.9259], ["Si", 0.3775, 0.2416, 0.8303], ["Ga", 0.5637, 0.4662, 0.7587], ["O", 0.2422, 0.6656, 0.773], ["Ga", 0.5284, 0.3552, 0.9477], ["Si", 0.0847, 0.4274, 0.9406], ["O", 0.4441, 0.3765, 0.9167], ["O", 0.834, 0.193, 0.6323], ["Ga", 0.8741, 0.6589, 0.8878], ["O", 0.764, 0.7206, 0.9054], ["O", 0.3096, 0.998, 0.7681], ["O", 0.4828, 0.2034, 0.8136], ["O", 0.1566, 0.8141, 0.6297]]}, "structure_after_r2scan": {"lattice_angstrom": [[9.567, 5.524, 0.0], [-9.567, 5.524, 0.0], [0.0, 0.0, 47.36]], "sites_fractional": [["Ga", 0.9993, 0.4953, 0.5925], ["Ga", 0.1627, 0.8254, 0.5905], ["Ga", 0.9954, 0.9957, 0.5922], ["Ga", 0.162, 0.3295, 0.5922], ["Ga", 0.3307, 0.6624, 0.5924], ["Ga", 0.3289, 0.162, 0.5935], ["Ga", 0.4965, 0.4901, 0.5925], ["Ga", 0.6603, 0.8279, 0.5933], ["Ga", 0.4997, 0.9937, 0.5932], ["Ga", 0.6678, 0.33, 0.5893], ["Ga", 0.8333, 0.6675, 0.5934], ["Ga", 0.8293, 0.1643, 0.5929], ["N", 0.1651, 0.6613, 0.5781], ["N", 0.3329, 0.9971, 0.5801], ["N", 0.1637, 0.1632, 0.5791], ["N", 0.3314, 0.4953, 0.5796], ["N", 0.4968, 0.828, 0.5786], ["N", 0.496, 0.3245, 0.5781], ["N", 0.661, 0.6607, 0.5796], ["N", 0.8288, 0.9962, 0.5798], ["N", 0.6637, 0.16, 0.578], ["N", 0.8358, 0.5017, 0.5789], ["N", 0.9994, 0.8324, 0.5779], ["N", 0.9965, 0.3279, 0.5785], ["Ga", 0.1665, 0.6658, 0.5374], ["Ga", 0.3341, 0.0005, 0.5383], ["Ga", 0.1664, 0.1662, 0.5379], ["Ga", 0.3333, 0.4997, 0.5381], ["Ga", 0.4999, 0.8329, 0.5378], ["Ga", 0.4989, 0.332, 0.5374], ["Ga", 0.666, 0.666, 0.5383], ["Ga", 0.8326, 0.9997, 0.5382], ["Ga", 0.6663, 0.1651, 0.5374], ["Ga", 0.8347, 0.5016, 0.5378], ["Ga", 0.9996, 0.8331, 0.5374], ["Ga", 0.9994, 0.3326, 0.5377], ["N", 0.0, 0.5, 0.5241], ["N", 0.1667, 0.8333, 0.5241], ["N", 0.0, 0.0, 0.5241], ["N", 0.1667, 0.3333, 0.5241], ["N", 0.3333, 0.6667, 0.5241], ["N", 0.3333, 0.1667, 0.5241], ["N", 0.5, 0.5, 0.5241], ["N", 0.6667, 0.8333, 0.5241], ["N", 0.5, 0.0, 0.5241], ["N", 0.6667, 0.3333, 0.5241], ["N", 0.8333, 0.6667, 0.5241], ["N", 0.8333, 0.1667, 0.5241], ["Ga", 0.0, 0.5, 0.4828], ["Ga", 0.1667, 0.8333, 0.4828], ["Ga", 0.0, 0.0, 0.4828], ["Ga", 0.1667, 0.3333, 0.4828], ["Ga", 0.3333, 0.6667, 0.4828], ["Ga", 0.3333, 0.1667, 0.4828], ["Ga", 0.5, 0.5, 0.4828], ["Ga", 0.6667, 0.8333, 0.4828], ["Ga", 0.5, 0.0, 0.4828], ["Ga", 0.6667, 0.3333, 0.4828], ["Ga", 0.8333, 0.6667, 0.4828], ["Ga", 0.8333, 0.1667, 0.4828], ["N", 0.1667, 0.6667, 0.4692], ["N", 0.3333, 1.0, 0.4692], ["N", 0.1667, 0.1667, 0.4692], ["N", 0.3333, 0.5, 0.4692], ["N", 0.5, 0.8333, 0.4692], ["N", 0.5, 0.3333, 0.4692], ["N", 0.6667, 0.6667, 0.4692], ["N", 0.8333, 1.0, 0.4692], ["N", 0.6667, 0.1667, 0.4692], ["N", 0.8333, 0.5, 0.4692], ["N", 0.0, 0.8333, 0.4692], ["N", 1.0, 0.3333, 0.4692], ["Ga", 0.1667, 0.6667, 0.4279], ["Ga", 0.3333, 1.0, 0.4279], ["Ga", 0.1667, 0.1667, 0.4279], ["Ga", 0.3333, 0.5, 0.4279], ["Ga", 0.5, 0.8333, 0.4279], ["Ga", 0.5, 0.3333, 0.4279], ["Ga", 0.6667, 0.6667, 0.4279], ["Ga", 0.8333, 1.0, 0.4279], ["Ga", 0.6667, 0.1667, 0.4279], ["Ga", 0.8333, 0.5, 0.4279], ["Ga", 0.0, 0.8333, 0.4279], ["Ga", 1.0, 0.3333, 0.4279], ["N", 0.0, 0.5, 0.4144], ["N", 0.1667, 0.8333, 0.4144], ["N", 0.0, 0.0, 0.4144], ["N", 0.1667, 0.3333, 0.4144], ["N", 0.3333, 0.6667, 0.4144], ["N", 0.3333, 0.1667, 0.4144], ["N", 0.5, 0.5, 0.4144], ["N", 0.6667, 0.8333, 0.4144], ["N", 0.5, 0.0, 0.4144], ["N", 0.6667, 0.3333, 0.4144], ["N", 0.8333, 0.6667, 0.4144], ["N", 0.8333, 0.1667, 0.4144], ["Ga", 0.0, 0.5, 0.3731], ["Ga", 0.1667, 0.8333, 0.3731], ["Ga", 0.0, 0.0, 0.3731], ["Ga", 0.1667, 0.3333, 0.3731], ["Ga", 0.3333, 0.6667, 0.3731], ["Ga", 0.3333, 0.1667, 0.3731], ["Ga", 0.5, 0.5, 0.3731], ["Ga", 0.6667, 0.8333, 0.3731], ["Ga", 0.5, 0.0, 0.3731], ["Ga", 0.6667, 0.3333, 0.3731], ["Ga", 0.8333, 0.6667, 0.3731], ["Ga", 0.8333, 0.1667, 0.3731], ["N", 0.1667, 0.6667, 0.3596], ["N", 0.3333, 1.0, 0.3596], ["N", 0.1667, 0.1667, 0.3596], ["N", 0.3333, 0.5, 0.3596], ["N", 0.5, 0.8333, 0.3596], ["N", 0.5, 0.3333, 0.3596], ["N", 0.6667, 0.6667, 0.3596], ["N", 0.8333, 1.0, 0.3596], ["N", 0.6667, 0.1667, 0.3596], ["N", 0.8333, 0.5, 0.3596], ["N", 0.0, 0.8333, 0.3596], ["N", 1.0, 0.3333, 0.3596], ["H", 0.3333, 1.0, 0.338], ["H", 0.1667, 0.1667, 0.338], ["H", 0.3333, 0.5, 0.338], ["H", 0.5, 0.8333, 0.338], ["H", 0.6667, 0.6667, 0.338], ["H", 0.6667, 0.1667, 0.338], ["H", 0.8333, 0.5, 0.338], ["H", 0.0, 0.8333, 0.338], ["H", 1.0, 0.3333, 0.338], ["Ga", 0.0078, 0.5059, 0.0006], ["Ga", 0.1709, 0.8396, 0.0017], ["Ga", 0.9995, 0.0026, 0.0007], ["Ga", 0.1671, 0.3367, 0.998], ["Ga", 0.3357, 0.6689, 0.0012], ["Ga", 0.3346, 0.1756, 0.0007], ["Ga", 0.5051, 0.5092, 0.0006], ["Ga", 0.667, 0.8369, 0.9998], ["Ga", 0.5018, 0.0046, 0.9989], ["Ga", 0.6699, 0.3364, 0.0002], ["Ga", 0.8335, 0.6717, 0.9987], ["Ga", 0.8317, 0.1663, 0.0019], ["N", 0.172, 0.6742, 0.0145], ["N", 0.3383, 0.0092, 0.0132], ["N", 0.1655, 0.1707, 0.0129], ["N", 0.3323, 0.4965, 0.0137], ["N", 0.5039, 0.8418, 0.0137], ["N", 0.5054, 0.3397, 0.0137], ["N", 0.6704, 0.6736, 0.0143], ["N", 0.8346, 0.0021, 0.0143], ["N", 0.6666, 0.17, 0.0137], ["N", 0.8374, 0.5047, 0.0119], ["N", 0.0016, 0.8366, 0.0136], ["N", 0.001, 0.3338, 0.0132], ["Ga", 0.1678, 0.6679, 0.0553], ["Ga", 0.3348, 0.0015, 0.0547], ["Ga", 0.1663, 0.1677, 0.0546], ["Ga", 0.3329, 0.4986, 0.0548], ["Ga", 0.5012, 0.835, 0.0547], ["Ga", 0.501, 0.3344, 0.0548], ["Ga", 0.6674, 0.6679, 0.0549], ["Ga", 0.8332, 0.9995, 0.0551], ["Ga", 0.6659, 0.1666, 0.0549], ["Ga", 0.8339, 0.501, 0.0542], ["Ga", 0.9997, 0.8335, 0.0548], ["Ga", 0.0008, 0.3332, 0.0547], ["N", 0.0, 0.5, 0.0684], ["N", 0.1667, 0.8333, 0.0684], ["N", 0.0, 0.0, 0.0684], ["N", 0.1667, 0.3333, 0.0684], ["N", 0.3333, 0.6667, 0.0684], ["N", 0.3333, 0.1667, 0.0684], ["N", 0.5, 0.5, 0.0684], ["N", 0.6667, 0.8333, 0.0684], ["N", 0.5, 0.0, 0.0684], ["N", 0.6667, 0.3333, 0.0684], ["N", 0.8333, 0.6667, 0.0684], ["N", 0.8333, 0.1667, 0.0684], ["Ga", 0.0, 0.5, 0.1097], ["Ga", 0.1667, 0.8333, 0.1097], ["Ga", 0.0, 0.0, 0.1097], ["Ga", 0.1667, 0.3333, 0.1097], ["Ga", 0.3333, 0.6667, 0.1097], ["Ga", 0.3333, 0.1667, 0.1097], ["Ga", 0.5, 0.5, 0.1097], ["Ga", 0.6667, 0.8333, 0.1097], ["Ga", 0.5, 0.0, 0.1097], ["Ga", 0.6667, 0.3333, 0.1097], ["Ga", 0.8333, 0.6667, 0.1097], ["Ga", 0.8333, 0.1667, 0.1097], ["N", 0.1667, 0.6667, 0.1232], ["N", 0.3333, 1.0, 0.1232], ["N", 0.1667, 0.1667, 0.1232], ["N", 0.3333, 0.5, 0.1232], ["N", 0.5, 0.8333, 0.1232], ["N", 0.5, 0.3333, 0.1232], ["N", 0.6667, 0.6667, 0.1232], ["N", 0.8333, 1.0, 0.1232], ["N", 0.6667, 0.1667, 0.1232], ["N", 0.8333, 0.5, 0.1232], ["N", 0.0, 0.8333, 0.1232], ["N", 1.0, 0.3333, 0.1232], ["Ga", 0.1667, 0.6667, 0.1645], ["Ga", 0.3333, 1.0, 0.1645], ["Ga", 0.1667, 0.1667, 0.1645], ["Ga", 0.3333, 0.5, 0.1645], ["Ga", 0.5, 0.8333, 0.1645], ["Ga", 0.5, 0.3333, 0.1645], ["Ga", 0.6667, 0.6667, 0.1645], ["Ga", 0.8333, 1.0, 0.1645], ["Ga", 0.6667, 0.1667, 0.1645], ["Ga", 0.8333, 0.5, 0.1645], ["Ga", 0.0, 0.8333, 0.1645], ["Ga", 1.0, 0.3333, 0.1645], ["N", 0.0, 0.5, 0.178], ["N", 0.1667, 0.8333, 0.178], ["N", 0.0, 0.0, 0.178], ["N", 0.1667, 0.3333, 0.178], ["N", 0.3333, 0.6667, 0.178], ["N", 0.3333, 0.1667, 0.178], ["N", 0.5, 0.5, 0.178], ["N", 0.6667, 0.8333, 0.178], ["N", 0.5, 0.0, 0.178], ["N", 0.6667, 0.3333, 0.178], ["N", 0.8333, 0.6667, 0.178], ["N", 0.8333, 0.1667, 0.178], ["Ga", 0.0, 0.5, 0.2194], ["Ga", 0.1667, 0.8333, 0.2194], ["Ga", 0.0, 0.0, 0.2194], ["Ga", 0.1667, 0.3333, 0.2194], ["Ga", 0.3333, 0.6667, 0.2194], ["Ga", 0.3333, 0.1667, 0.2194], ["Ga", 0.5, 0.5, 0.2194], ["Ga", 0.6667, 0.8333, 0.2194], ["Ga", 0.5, 0.0, 0.2194], ["Ga", 0.6667, 0.3333, 0.2194], ["Ga", 0.8333, 0.6667, 0.2194], ["Ga", 0.8333, 0.1667, 0.2194], ["N", 0.1667, 0.6667, 0.2329], ["N", 0.3333, 1.0, 0.2329], ["N", 0.1667, 0.1667, 0.2329], ["N", 0.3333, 0.5, 0.2329], ["N", 0.5, 0.8333, 0.2329], ["N", 0.5, 0.3333, 0.2329], ["N", 0.6667, 0.6667, 0.2329], ["N", 0.8333, 1.0, 0.2329], ["N", 0.6667, 0.1667, 0.2329], ["N", 0.8333, 0.5, 0.2329], ["N", 0.0, 0.8333, 0.2329], ["N", 1.0, 0.3333, 0.2329], ["H", 0.3333, 1.0, 0.2544], ["H", 0.1667, 0.1667, 0.2544], ["H", 0.3333, 0.5, 0.2544], ["H", 0.5, 0.8333, 0.2544], ["H", 0.6667, 0.6667, 0.2544], ["H", 0.6667, 0.1667, 0.2544], ["H", 0.8333, 0.5, 0.2544], ["H", 0.0, 0.8333, 0.2544], ["H", 1.0, 0.3333, 0.2544], ["O", 0.3806, 0.0798, 0.7147], ["Ga", 0.618, 0.9381, 0.8291], ["O", 0.5109, 0.7184, 0.6836], ["O", 0.6568, 0.3113, 0.9595], ["O", 0.1951, 0.8469, 0.8133], ["Ga", 0.3909, 0.5346, 0.8398], ["Ga", 0.1501, 0.2446, 0.805], ["O", 0.3311, 0.8256, 0.672], ["Ga", 0.9731, 0.8633, 0.7051], ["O", 0.8536, 0.9035, 0.6847], ["O", 0.3071, 0.7884, 0.9182], ["Ga", 0.9523, 0.0158, 0.7564], ["Si", 0.2589, 0.3513, 0.7481], ["Ga", 0.655, 0.1563, 0.6489], ["O", 0.5526, 0.2232, 0.671], ["O", 0.0716, 0.5201, 0.965], ["O", 0.7024, 0.0391, 0.793], ["Ga", 0.5858, 0.1764, 0.707], ["Ga", 0.3711, 0.6726, 0.9308], ["Ga", 0.2984, 0.3139, 0.6497], ["O", 0.1956, 0.5244, 0.917], ["Ga", 0.1745, 0.6727, 0.6502], ["Ga", 0.5942, 0.3892, 0.6512], ["O", 0.5298, 0.9876, 0.6317], ["O", 0.7146, 0.4551, 0.8909], ["O", 0.2118, 0.1273, 0.8175], ["O", 0.6884, 0.1868, 0.9035], ["O", 0.3328, 0.5078, 0.734], ["O", 0.1506, 0.1955, 0.7364], ["O", 0.3822, 0.6533, 0.8144], ["O", 0.9163, 0.7181, 0.8531], ["Ga", 0.6591, 0.7679, 0.7876], ["O", 0.0584, 0.9447, 0.7392], ["O", 0.9791, 0.2377, 0.6831], ["Si", 0.1793, 0.0238, 0.8973], ["O", 0.1863, 0.9956, 0.8647], ["O", 0.8218, 0.8124, 0.7679], ["O", 0.7039, 0.8447, 0.9614], ["O", 0.3526, 0.3741, 0.6848], ["Ga", 0.484, 0.8092, 0.654], ["Ga", 0.6766, 0.1665, 0.942], ["Ga", 0.7199, 0.5243, 0.7056], ["Ga", 0.8604, 0.6729, 0.7603], ["O", 0.0071, 0.6773, 0.7772], ["O", 0.3958, 0.6608, 0.9671], ["O", 0.9762, 0.4684, 0.7428], ["O", 0.8728, 0.3375, 0.7874], ["Ga", 0.6586, 1.0, 0.7558], ["O", 0.9774, 0.1158, 0.7884], ["O", 0.8175, 0.01, 0.9074], ["Ga", 0.8625, 0.1848, 0.8083], ["Ga", 0.0989, 0.8276, 0.8472], ["O", 0.5747, 0.5236, 0.9639], ["O", 0.2005, 0.7389, 0.8619], ["Ga", 0.7311, 0.0644, 0.882], ["O", 0.6715, 0.0814, 0.6858], ["O", 0.9717, 0.5894, 0.9065], ["O", 0.5262, 0.683, 0.9174], ["O", 0.5001, 0.0198, 0.9585], ["Ga", 0.5335, 0.4135, 0.8816], ["O", 0.9845, 0.9735, 0.6316], ["O", 0.1526, 0.3195, 0.6318], ["O", 0.0399, 0.4947, 0.6303], ["Ga", 0.0, 0.3279, 0.65], ["O", 0.3223, 0.0651, 0.9154], ["O", 0.5917, 0.5535, 0.7246], ["Ga", 0.3802, 0.6286, 0.7722], ["Ga", 0.8063, 0.8202, 0.6478], ["O", 0.3579, 0.3788, 0.8207], ["O", 0.9547, 0.4027, 0.8666], ["O", 0.127, 0.9193, 0.6822], ["O", 0.1524, 0.3335, 0.9555], ["Ga", 0.2523, 0.2609, 0.9326], ["O", 0.545, 0.8097, 0.7625], ["O", 0.5352, 0.5701, 0.8649], ["Ga", 0.782, 0.3441, 0.7532], ["O", 0.7958, 0.1295, 0.9635], ["O", 0.8497, 0.6994, 0.9598], ["O", 0.5233, 0.5807, 0.7817], ["O", 0.5917, 0.8818, 0.8713], ["O", 0.6556, 0.8285, 0.6328], ["O", 0.0548, 0.871, 0.9099], ["O", 0.1758, 0.8688, 0.963], ["Ga", 0.0114, 0.8484, 0.9466], ["O", 0.896, 0.6734, 0.7188], ["O", 0.0684, 0.5674, 0.6804], ["Si", 0.0781, 0.4331, 0.8452], ["Ga", 0.1539, 0.6533, 0.8957], ["Ga", 0.1873, 0.8066, 0.7661], ["Ga", 0.2752, 0.7319, 0.8256], ["Ga", 0.0473, 0.6007, 0.7156], ["O", 0.6749, 0.8105, 0.8241], ["O", 0.7261, 0.4839, 0.7666], ["O", 0.3834, 0.3052, 0.7547], ["O", 0.6793, 0.3229, 0.6274], ["O", 0.6423, 0.1502, 0.7442], ["O", 0.2299, 0.494, 0.8601], ["O", 0.41, 0.2612, 0.8632], ["Ga", 0.2802, 0.9065, 0.698], ["Ga", 0.625, 0.7446, 0.8831], ["O", 0.8193, 0.031, 0.7341], ["O", 0.0955, 0.546, 0.8203], ["O", 0.2052, 0.3863, 0.7773], ["O", 0.1826, 0.7793, 0.7266], ["O", 0.9963, 0.0041, 0.9607], ["Ga", 0.0384, 0.517, 0.7819], ["Ga", 0.454, 0.552, 0.6993], ["O", 0.2824, 0.1413, 0.6336], ["O", 0.7605, 0.1128, 0.8444], ["O", 0.4676, 0.423, 0.6298], ["O", 0.1417, 0.1447, 0.9062], ["Ga", 0.2671, 0.1056, 0.7412], ["Ga", 0.3674, 0.0183, 0.8062], ["Ga", 0.138, 0.9629, 0.6444], ["O", 0.7166, 0.365, 0.7167], ["O", 0.0386, 0.2874, 0.8285], ["Ga", 0.6693, 0.6853, 0.941], ["O", 0.4435, 0.9165, 0.8217], ["O", 0.6719, 0.5459, 0.6715], ["O", 0.347, 0.2325, 0.9632], ["Ga", 0.3313, 0.9404, 0.9379], ["O", 0.832, 0.6881, 0.631], ["O", 0.3317, 0.678, 0.6312], ["Ga", 0.8466, 0.3871, 0.897], ["Ga", 0.8434, 0.0105, 0.9439], ["Ga", 0.8344, 0.0744, 0.695], ["O", 0.93, 0.3319, 0.9259], ["Si", 0.3665, 0.2403, 0.8303], ["Ga", 0.5539, 0.4656, 0.7594], ["O", 0.2321, 0.6646, 0.773], ["Ga", 0.5246, 0.354, 0.9472], ["Si", 0.0782, 0.4236, 0.9406], ["O", 0.437, 0.3746, 0.9167], ["O", 0.831, 0.1923, 0.6319], ["Ga", 0.8637, 0.6533, 0.8879], ["O", 0.7581, 0.7206, 0.9052], ["O", 0.3014, 0.9981, 0.7686], ["O", 0.4715, 0.2022, 0.8136], ["O", 0.1518, 0.8141, 0.6297]]}, "definitions": "The barrier for holes is the channel's valence edge less the insulator's, and that for electrons is the insulator's conduction edge less the channel's. By our own rule, the glass's valence edge passes over one filled level for every 20 anions, which in oxides usually puts it 0.2 to 0.7 eV under the highest, and with nitrogen can put it further. Its conduction edge passes over up to as many empty levels that are spread over fewer than ten atoms.", "run_times": ["r²SCAN and HSE06 on the channel's crystal (4 atoms): 11 s on 16 vCPUs (Intel Xeon).", "melt, quench and vibrations of the glass with PET-MAD, 6 runs (125 atoms): 2,671 to 3,158 s each on 4 vCPUs (AMD EPYC).", "r²SCAN relaxation of the glass in the DFT code, 6 runs (125 atoms): 157 to 601 s each on 16 vCPUs (AMD EPYC, Intel Xeon).", "levels of the glass in the DFT code, once with HSE06 and twice with dielectric-dependent PBE0, 6 runs (125 atoms): 372 to 672 s each on 16 vCPUs (AMD EPYC).", "melt and quench of the insulator on the channel with PET-MAD, 10 runs (307 atoms): 683 to 2,522 s each on 16 vCPUs (AMD EPYC, Intel Xeon).", "r²SCAN relaxation of the stack in the DFT code, 10 runs (397 atoms): 315 to 1,356 s each on 16 vCPUs (AMD EPYC, Intel Xeon)."]}